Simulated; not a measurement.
{"formula": "LiTiF4", "space_group": "Cmmm", "property": "altermagnetism and spin splitting", "method": {"name": "r²SCAN+U (U = 1.4 eV on Ti)", "program": "dft", "known_error": "Its classing of a given order agreed with a second analysis for all 137 antiferromagnets in our tests, so it is as sure as the calculated order and structure."}, "notes": ["These values belong to the calculated collinear order, which may well not be the real one, and another order would have others.", "The remaining notes are on the crystal's structure and ground state.", "In our tests on five chlorides and bromides, the gap in r²SCAN with a U was up to 1.5 eV too narrow. We have tested no fluoride, whose gap may be several eV too narrow.", "r²SCAN+U can choose the wrong magnetic order, or give one to a crystal that really has none.", "A U can give moments to a compound with one d electron that really has none, as it does the metal SrVO₃, and VO₂, whose ions really pair."], "structure": {"cell": {"a": 6.452, "b": 6.55, "c": 3.157}, "sites": [["Li", "2a", 0, 0, 0], ["Ti", "2c", 0.5, 0, 0.5], ["F", "4h", 0.2064, 0, 0.5], ["F", "4i", 0, 0.3034, 0]], "relaxed_in": "r²SCAN+U (U = 1.4 eV on Ti)", "starting_structure": "a calculated one, made by putting other elements into a structure from the Materials Project or the Crystallography Open Database and relaxing it with the learned potential PET-OMat"}, "values": {"is_altermagnet": false, "largest_spin_moment_within_a_sphere_μB": 0.69}, "ground_state": {"method": "r²SCAN+U", "program": "dft", "energy_above_hull_meV_per_atom": 0, "magnetic_order": "antiferromagnetic", "kind_of_order_is_decided_in_this_method": false}, "notes_on_the_results": {"notes": ["In the calculated order, spins are opposed in all of the Ti–Ti pairs at 3.16 Å. The real crystal's pattern can be another.", "It isn't an altermagnet, since a translation takes one spin's atoms to the other's, which makes the two spins' bands the same at every k-point. None of the orders that were searched is one."]}}